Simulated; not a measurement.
{"series": "dissociative adsorption, as the face changes (reaction: Zn(C₂H₅)₂(g) → ZnC₂H₅* + C₂H₅*; crystal: GaAs; cover of the other sites: none)", "what_changes": "the face", "about": "These values are gathered from the members' own records, and the series may have further members that aren't given here. A pair of members is compared in the methods that have both. The methods disagree on it if two put it in opposite orders, each by more than any stated margin, and it's otherwise too close to tell if one is within that margin. Signs are counted likewise. A percentage is null where the mean size is within the margin. Agreement between methods doesn't show that they're right.", "quantities": [{"quantity": "the adsorption energy, in eV", "methods_and_checks": ["Plane-wave PAW DFT on slabs in the DFT code, with no zero-point terms. A learned potential proposed the structures, r²SCAN+rVV10 converged them, and any other method is a single point on those. This sort of step missed our check against measurements. Against 3 measured activation energies of hydrides' and HCl's sticking on Si(001) and Ge(001), with zero-point terms added and the lowest of our mechanisms for each, r²SCAN+rVV10 was off by 0.33 eV on average (98% of their mean size), and too low in each. On the same structures the error was 0.26 eV (77%) in HSE06-D3(BJ), 0.21 eV (62%) in rev-vdW-DF2, 0.19 eV (57%) in RPBE. An apparent activation energy of sticking is only a rough measure of the saddle's energy from the gas. RPBE has no dispersion term, so can put a state that dispersion binds, as it does a large adsorbed molecule, far too high. The methods' agreement is therefore also counted without it."], "members": [{"member": "(001)-c(4×4)α, at the two atoms of one dimer (bare Ga and bare As)", "note": "Its own record lists a doubt.", "r²SCAN+rVV10": -0.8, "HSE06-D3(BJ)": -0.9, "rev-vdW-DF2": -0.47, "RPBE": 0.38}, {"member": "(001)-c(4×4)β, at the two atoms of one dimer (bare As and bare As)", "note": "Its own record lists a doubt. In its lowest product a fragment is also bonded to a further atom of the surface, and other members may have missed such a form. ", "r²SCAN+rVV10": -0.62, "HSE06-D3(BJ)": -0.77, "rev-vdW-DF2": -0.51, "RPBE": 0.43}, {"member": "(001)-β2(2×4), at the two atoms of one dimer (bare As and bare As)", "r²SCAN+rVV10": -0.72, "HSE06-D3(BJ)": -0.83, "rev-vdW-DF2": -0.54, "RPBE": 0.48}, {"member": "(110), at two bonded surface atoms (bare Ga and bare As)", "r²SCAN+rVV10": -1.0, "HSE06-D3(BJ)": -1.14, "rev-vdW-DF2": -0.71, "RPBE": 0.34, "ωB97M-V": -0.98}, {"member": "(111)A-2×2, at two bonded surface atoms (bare Ga and bare As)", "r²SCAN+rVV10": -0.64, "HSE06-D3(BJ)": -0.79, "rev-vdW-DF2": -0.49, "RPBE": 0.35, "ωB97M-V": -0.68}, {"member": "(111)B-2×2, at two atoms of one trimer (bare As and bare As)", "r²SCAN+rVV10": -0.51, "HSE06-D3(BJ)": -0.7, "rev-vdW-DF2": -0.4, "RPBE": 0.52}], "agreement": {"margin": 0.03, "all methods but RPBE": {"on_each_member's_sign": {"agree": 6, "disagree": 0}, "on_each_pair's_order": {"agree": 10, "disagree": 2, "too_close_to_tell": 3}}, "all methods": {"on_each_member's_sign": {"agree": 0, "disagree": 6}, "on_each_pair's_order": {"agree": 8, "disagree": 4, "too_close_to_tell": 3}}, "HSE06-D3(BJ) against r²SCAN+rVV10": {"on_each_member's_sign": {"agree": 6, "disagree": 0}, "on_each_pair's_order": {"agree": 14, "disagree": 0, "too_close_to_tell": 1}, "mean_difference": -0.14, "mean_absolute_difference_as_percent_of_the_mean_size": 19.6, "mean_absolute_difference_in_changes_between_members_as_percent_of_their_mean_size": 18.9}, "rev-vdW-DF2 against r²SCAN+rVV10": {"on_each_member's_sign": {"agree": 6, "disagree": 0}, "on_each_pair's_order": {"agree": 10, "disagree": 2, "too_close_to_tell": 3}, "mean_difference": 0.195, "mean_absolute_difference_as_percent_of_the_mean_size": 27.3, "mean_absolute_difference_in_changes_between_members_as_percent_of_their_mean_size": 54.4}, "ωB97M-V against r²SCAN+rVV10": {"on_each_member's_sign": {"agree": 2, "disagree": 0}, "on_each_pair's_order": {"agree": 1, "disagree": 0}, "mean_difference": -0.01, "mean_absolute_difference_as_percent_of_the_mean_size": 3.7, "mean_absolute_difference_in_changes_between_members_as_percent_of_their_mean_size": 16.7}, "RPBE against r²SCAN+rVV10": {"on_each_member's_sign": {"agree": 0, "disagree": 6}, "on_each_pair's_order": {"agree": 10, "disagree": 2, "too_close_to_tell": 3}, "mean_difference": 1.13, "mean_absolute_difference_as_percent_of_the_mean_size": 158.3, "mean_absolute_difference_in_changes_between_members_as_percent_of_their_mean_size": 77.9}}}, {"quantity": "the reaction energy, in eV", "methods_and_checks": ["Plane-wave PAW DFT on slabs in the DFT code, with no zero-point terms. A learned potential proposed the structures, r²SCAN+rVV10 converged them, and any other method is a single point on those. This sort of step missed our check against measurements. Against 3 measured activation energies of hydrides' and HCl's sticking on Si(001) and Ge(001), with zero-point terms added and the lowest of our mechanisms for each, r²SCAN+rVV10 was off by 0.33 eV on average (98% of their mean size), and too low in each. On the same structures the error was 0.26 eV (77%) in HSE06-D3(BJ), 0.21 eV (62%) in rev-vdW-DF2, 0.19 eV (57%) in RPBE. An apparent activation energy of sticking is only a rough measure of the saddle's energy from the gas. RPBE has no dispersion term, so can put a state that dispersion binds, as it does a large adsorbed molecule, far too high. The methods' agreement is therefore also counted without it."], "members": [{"member": "(001)-c(4×4)α, at the two atoms of one dimer (bare Ga and bare As)", "note": "Its own record lists a doubt.", "r²SCAN+rVV10": -1.61, "HSE06-D3(BJ)": -1.84, "rev-vdW-DF2": -1.33, "RPBE": -0.51}, {"member": "(001)-c(4×4)β, at the two atoms of one dimer (bare As and bare As)", "note": "Its own record lists a doubt. In its lowest product a fragment is also bonded to a further atom of the surface, and other members may have missed such a form. ", "r²SCAN+rVV10": -1.77, "HSE06-D3(BJ)": -2.04, "rev-vdW-DF2": -1.4, "RPBE": -0.29}, {"member": "(001)-β2(2×4), at the two atoms of one dimer (bare As and bare As)", "r²SCAN+rVV10": -1.45, "HSE06-D3(BJ)": -1.63, "rev-vdW-DF2": -1.08, "RPBE": -0.09}, {"member": "(110), at two bonded surface atoms (bare Ga and bare As)", "r²SCAN+rVV10": -1.58, "HSE06-D3(BJ)": -1.81, "rev-vdW-DF2": -1.29, "RPBE": -0.34, "ωB97M-V": -1.63}, {"member": "(111)A-2×2, at two bonded surface atoms (bare Ga and bare As)", "r²SCAN+rVV10": -2.0, "HSE06-D3(BJ)": -2.19, "rev-vdW-DF2": -1.46, "RPBE": -0.55, "ωB97M-V": -1.9}, {"member": "(111)B-2×2, at two atoms of one trimer (bare As and bare As)", "r²SCAN+rVV10": -1.25, "HSE06-D3(BJ)": -1.56, "rev-vdW-DF2": -1.01, "RPBE": 0.04}], "agreement": {"margin": 0.03, "all methods but RPBE": {"on_each_member's_sign": {"agree": 6, "disagree": 0}, "on_each_pair's_order": {"agree": 14, "disagree": 0, "too_close_to_tell": 1}}, "all methods": {"on_each_member's_sign": {"agree": 5, "disagree": 1}, "on_each_pair's_order": {"agree": 12, "disagree": 2, "too_close_to_tell": 1}}, "HSE06-D3(BJ) against r²SCAN+rVV10": {"on_each_member's_sign": {"agree": 6, "disagree": 0}, "on_each_pair's_order": {"agree": 14, "disagree": 0, "too_close_to_tell": 1}, "mean_difference": -0.235, "mean_absolute_difference_as_percent_of_the_mean_size": 14.6, "mean_absolute_difference_in_changes_between_members_as_percent_of_their_mean_size": 18.8}, "rev-vdW-DF2 against r²SCAN+rVV10": {"on_each_member's_sign": {"agree": 6, "disagree": 0}, "on_each_pair's_order": {"agree": 14, "disagree": 0, "too_close_to_tell": 1}, "mean_difference": 0.348, "mean_absolute_difference_as_percent_of_the_mean_size": 21.6, "mean_absolute_difference_in_changes_between_members_as_percent_of_their_mean_size": 39.0}, "ωB97M-V against r²SCAN+rVV10": {"on_each_member's_sign": {"agree": 2, "disagree": 0}, "on_each_pair's_order": {"agree": 1, "disagree": 0}, "mean_difference": 0.025, "mean_absolute_difference_as_percent_of_the_mean_size": 4.2, "mean_absolute_difference_in_changes_between_members_as_percent_of_their_mean_size": 35.7}, "RPBE against r²SCAN+rVV10": {"on_each_member's_sign": {"agree": 5, "disagree": 1}, "on_each_pair's_order": {"agree": 12, "disagree": 2, "too_close_to_tell": 1}, "mean_difference": 1.32, "mean_absolute_difference_as_percent_of_the_mean_size": 82.0, "mean_absolute_difference_in_changes_between_members_as_percent_of_their_mean_size": 54.9}}}]}